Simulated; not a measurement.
{"formula": "C12H16Cd5Cl2N28O2", "space_group": "P-1", "property": "Bader charges", "method": {"name": "r²SCAN+rVV10, with Bader's analysis of the density", "program": "our DFT code", "known_error": "In our tests on over 100 crystals, our DFT code's and VASP's mean charges of an element differed by 0.01 e in the median, and by about 0.3 e at most, in perchlorates, where our DFT code's match a calculation with all the electrons."}, "notes": ["Sites are numbered by element in the order of the structure's list, and are given only where an element's atoms differ by 0.05 e or more.", "A Bader charge is not an oxidation state: in a salt it's usually smaller, and in an alloy it also counts how the atoms share the space.", "Our own script averages the atoms' charges, and gives any maximum of the density on a bond between two like atoms of a non-metal or metalloid to those atoms.", "The remaining notes are on the crystal's structure and ground state.", "r²SCAN makes azides too stable beside N₂. So an azide can seem stable though the real one would release energy by giving off N₂.", "The gap in r²SCAN+rVV10 is typically 20 to 30% too narrow, by our tests."], "values": {"mean_charges_e": {"Cd": 1.31, "C": 0.53, "O": -1.13, "N": -0.37, "H": 0.06, "Cl": -0.65}, "charges_of_unlike_sites_e": {"Cd1": 1.32, "Cd2": 1.28, "Cd3": 1.34, "C1": 1.07, "C2": 0.05, "C3": 1.04, "C4": 0.5, "C5": 0.48, "C6": 0.02, "N1": -0.09, "N2": -0.77, "N3": -0.22, "N4": -0.76, "N5": -0.76, "N6": -0.16, "N7": -0.79, "N8": -0.18, "N9": -0.04, "N10": -0.35, "N11": -0.21, "N12": -0.44, "N13": -0.2, "N14": -0.16, "H1": 0.09, "H2": 0.06, "H3": 0.04, "H4": 0.03, "H5": 0.05, "H6": 0.08, "H7": 0.09, "H8": 0.04}, "mean_basin_volumes_Å3": {"Cd": 15.3, "C": 7.7, "O": 12.8, "N": 13.3, "H": 6.5, "Cl": 33.2}}, "structure": {"cell": {"a": 7.902, "b": 8.332, "c": 13.236, "alpha": 93.73, "beta": 107.55, "gamma": 108.66}, "sites": [["Cd", "1a", 0, 0, 0], ["Cd", "2i", 0.0419, 0.4908, 0.6414], ["Cd", "2i", 0.5019, 0.3061, 0.1025], ["C", "2i", 0.0533, 0.1813, 0.7796], ["C", "2i", 0.1097, 0.9475, 0.3079], ["C", "2i", 0.275, 0.4693, 0.2423], ["C", "2i", 0.2895, 0.9046, 0.3347], ["C", "2i", 0.4238, 0.7013, 0.4092], ["C", "2i", 0.4441, 0.6181, 0.3099], ["O", "2i", 0.265, 0.7578, 0.3864], ["N", "2i", 0.01, 0.7132, 0.8315], ["N", "2i", 0.0975, 0.4264, 0.2442], ["N", "2i", 0.0982, 0.248, 0.122], ["N", "2i", 0.1182, 0.1633, 0.8822], ["N", "2i", 0.1583, 0.3344, 0.7669], ["N", "2i", 0.2663, 0.3072, 0.932], ["N", "2i", 0.2776, 0.3584, 0.1661], ["N", "2i", 0.2898, 0.4093, 0.8633], ["N", "2i", 0.2999, 0.9924, 0.7151], ["N", "2i", 0.3131, 0.005, 0.0751], ["N", "2i", 0.3106, 0.8596, 0.7233], ["N", "2i", 0.3225, 0.7196, 0.7308], ["N", "2i", 0.3475, 0.882, 0.0516], ["N", "2i", 0.3777, 0.7586, 0.0317], ["H", "2i", 0.0699, 0.9575, 0.3797], ["H", "2i", 0.1386, 0.0729, 0.2831], ["H", "2i", 0.3211, 0.8799, 0.2614], ["H", "2i", 0.4107, 1.0137, 0.3892], ["H", "2i", 0.4012, 0.6103, 0.4638], ["H", "2i", 0.4346, 0.424, 0.6624], ["H", "2i", 0.4829, 0.7133, 0.2599], ["H", "2i", 0.4448, 0.189, 0.549], ["Cl", "2i", 0.1018, 0.3329, 0.492]], "relaxed_in": "r²SCAN+rVV10", "starting_structure": "a measured one from the Crystallography Open Database"}, "ground_state": {"method": "r²SCAN+rVV10", "program": "our DFT code", "energy_above_hull_meV_per_atom": 289, "magnetic_order": "none"}, "notes_on_the_results": {"notes": ["The basins leave out 5% of the cell, where the density is under 0.001 electrons per bohr³."]}, "run_times": {"this_property": ["Our DFT code, r²SCAN+rVV10 single point with Bader charges (65 atoms, 60 k-points): 68 s on 16 vCPUs (AMD EPYC)."]}}